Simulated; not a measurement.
{"formula": "Ca3Ir4Si4", "space_group": "I-43m", "property": "Raman spectrum", "method": {"name": "harmonic modes at Γ, from force constants by perturbation theory in r²SCAN", "program": "The DFT code, with our own scripts for the modes and their symmetries", "known_error": "In our tests on 8 metals, half of 23 measured Raman lines were met within 2.1%, but three were 13 to 15% off."}, "notes": ["Only a few kinds of bond are examined in naming a mode's motion, so it may also stretch others.", "The lines' areas aren't calculated.", "The k-points can move a metal's low modes far: in our tests a denser mesh raised one by half in one metal, and made a large imaginary one real in another.", "The values leave out spin–orbit coupling."], "caution": "Some of these results are doubtful; see the notes after them.", "values": {"lines_allowed_by_symmetry": 9, "strongest_line_cm-1": null, "strongest_line_percent_of_area": null, "strongest_line_efficiency_1e-9_per_cm_per_sr": null, "total_efficiency_1e-9_per_cm_per_sr": null, "lines": [{"frequency_cm-1": 88, "symmetry": "T2", "kinetic_energy_and_motion": "Ca 89%"}, {"frequency_cm-1": 130, "symmetry": "A1", "kinetic_energy_and_motion": "Ir 93%"}, {"frequency_cm-1": 130, "symmetry": "E", "kinetic_energy_and_motion": "Ir 95%"}, {"frequency_cm-1": 167, "symmetry": "T2", "kinetic_energy_and_motion": "Ir 95%"}, {"frequency_cm-1": 204, "symmetry": "T2", "kinetic_energy_and_motion": "Ca 60%, Si 28%"}, {"frequency_cm-1": 274, "symmetry": "E", "kinetic_energy_and_motion": "Si 95%; stretches Ir–Si"}, {"frequency_cm-1": 324, "symmetry": "T2", "kinetic_energy_and_motion": "Si 64%, Ca 35%"}, {"frequency_cm-1": 465, "symmetry": "T2", "kinetic_energy_and_motion": "Si 96%; stretches Ir–Si"}, {"frequency_cm-1": 466, "symmetry": "A1", "kinetic_energy_and_motion": "Si 93%; stretches Ir–Si"}], "optical_modes_by_where_symmetry_allows_them": {"Raman": "2A1 + 2E", "Raman and infrared": "5T2", "neither Raman nor infrared": "3T1"}}, "structure": {"cell": {"a": 7.421}, "sites": [["Ca", "6b", 0, 0.5, 0.5], ["Ir", "8c", 0.139, 0.139, 0.139], ["Si", "8c", 0.3167, 0.3167, 0.3167]], "relaxed_in": "r²SCAN", "starting_structure": "a measured one from the Crystallography Open Database"}, "ground_state": {"method": "r²SCAN", "program": "dft", "energy_above_hull_meV_per_atom": 0, "magnetic_order": "none"}, "notes_on_the_results": {"notes": ["In r²SCAN the crystal has no gap, so any laser would be in resonance.", "A separate calculation of its harmonic spectrum, by frozen waves, found no imaginary mode at its own wavevectors."]}, "run_times": {"this_property": ["r²SCAN DFPT Γ-point phonons with their ground state (11 atoms, 8×8×8 k-mesh): 3.6 min on 16 vCPUs (AMD EPYC)."]}}